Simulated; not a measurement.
{"title": "On CdF₂(111), one Cd atom takes 2 Br in exchange for the surface's halide", "sort": "ligand exchange", "process": "A model of a step in thermal atomic layer etching. Materials and reagents are varied systematically, so this pair needn't be a known or workable etch.", "surface": "CdF₂(111). The reacting atom is one of the top Cd atoms, chosen for its low coordination. It starts with 7 F as neighbours, of which no F is terminal.", "notation": "Each energy is that of its equation's right side less the left, so it's negative where energy is released. What isn't in square brackets is a gas.", "series": [{"series": "On fluorides and fluorinated surfaces, a metal atom takes 2 Br in exchange for the surface's halide", "what_changes": "the surface", "here": "CdF₂(111)"}, {"series": "On the (111) face of a fluorite difluoride, a metal atom takes 2 Br in exchange for the surface's halide", "what_changes": "the compound", "here": "CdF₂"}, {"series": "On CdF₂(111), one Cd atom takes 2 of an anionic ligand in exchange for the surface's halide", "what_changes": "the ligand", "here": "Br"}, {"series": "On CdF₂(111), one Cd atom takes one Br after another", "what_changes": "their number", "here": 2}, {"series": "On fluorides and fluorinated surfaces, a metal atom takes as many Br as its valence", "what_changes": "the surface", "here": "CdF₂(111)"}], "method": {"slab": "The slab was cut from the crystal, at r²SCAN+rVV10's lattice, as a stoichiometric and nonpolar one whose ending the learned potential PET-MAD chose. Both its sides were relaxed in r²SCAN+rVV10 before its lowest atoms were held. For this record DFT relaxed all but the 24 held atoms of the slab's 108 (Cd₃₆F₇₂), in a periodic cell of 13.14 by 13.14 Å at 60° (1.50 nm²) that is 27.5 Å high.", "dft": "Plane-wave PAW DFT in our DFT code, with a cutoff of 570 eV (around which the plane waves fade out), the Γ point alone, Gaussian smearing of 0.02 eV and a dipole correction. Each gas is one molecule in a box, at the same cutoff. Structures were converged on r²SCAN+rVV10's own forces, to 0.03 eV/Å unless a doubt says otherwise, by our optimiser, in which a learned potential only chooses the next point. Each energy is then a single point with a search for lower electronic states, magnetic ones included. The values in HSE06-D3(BJ), rev-vdW-DF2, RPBE and ωB97M-V are such single points on r²SCAN+rVV10's structures, and not those methods' own minima or saddles. RPBE has no dispersion term, so can put a state that dispersion binds, as it does a large adsorbed molecule, far too high.", "search": "Each changed surface was searched with the potential PET-MAD-S 1.6, learned from r²SCAN without spin, with D3(BJ) added, in 144 to 480 relaxations from random starts, short hot dynamics, ligands placed anew and hops of anions. Only forms in which every ligand is whole and bonded to the reacting atom, and no other metal atom has moved by over 1.6 Å, were counted. Those counts include a deeper search, from new starts and with more moves of anions, for the surface with 2 Br on its Cd atom and 2 F fewer and the surface without its Cd atom and 2 F. The vacancy was also searched without the limit on moves, which gained 0.1 eV at most. Molecules' shapes and spins were searched with the learned potential OrbMol-v2. DFT relaxed the lowest one or few of each, and its own lowest is given. A lower form may exist.", "crystal": "The bulk crystal is CdF₂ in the space group Fm-3m, relaxed in r²SCAN+rVV10, with a 7×7×7 mesh of k-points."}, "known_errors": ["This sort missed our check against the temperatures at which chlorosilanes and TiCl₄ begin to etch fluoride powders, which tests only an order. Over 17 cases, the energy of an atom's whole removal from one flat face in r²SCAN+rVV10 put 28 of 38 like pairs (74%) in the measured order, where the mark was 75% and chance gives 50%. Those cases rest on seven slabs, and no other ligand or sort of surface was tested.", "A search with twice the effort and another seed led DFT to a form of one of the changed surfaces over 0.1 eV lower in 11 of 46 repeated cases (by up to 1.33 eV). Those repeats were made without any deeper search. On halides, slabs with 1.5 to 2.1 times the atoms changed 12 cases' energies by 0.076 eV on average (2.1% of their mean size), and by at most 0.22. VASP, on the same structures and where it found the same total moments, changed 26 cases' energies by 0.035 eV on average (1.3% of their mean size), and by at most 0.18. A finer k-mesh changed 24 cases' energies by 0.007 eV on average (0.2% of their mean size), and by at most 0.08.", "With two or more ligands on the atom, one search alone can miss a far lower form. ", "Molecules and crystals passed our check of the changes between like cases, against measured or tabulated enthalpies, which include the vibrations that these energies lack. r²SCAN+rVV10's mean errors, with their shares of the enthalpies' mean size, were 0.17 eV (5%) for 19 sublimations of halides, 0.10 eV (9%) for 13 gaseous dimers and adducts, 0.31 eV (33%) for 9 gas reactions that each exchange two to four F for Cl (half of it from InF₃ alone) and 0.33 eV (35%) for 4 reactions that form gaseous acetylacetonates. In the first two groups its values mostly lie above the enthalpies. On r²SCAN+rVV10's structures the four shares were 4, 8, 50 and 52% in HSE06-D3(BJ); 11, 10, 39 and 46% in rev-vdW-DF2; 43, 42, 41 and 53% in RPBE; 4, 5, 35 and 24% in ωB97M-V.", "Energies are electronic ones, extrapolated to no smearing, with no zero-point, thermal or entropy terms and no spin–orbit coupling. They hold for this slab and coverage, and the slab's size wasn't varied for this case.", "These are differences between minima. No barrier was calculated, nor any decomposition of the ligands, and each gas is the one written molecule, though some would condense or form larger ones."], "values": [{"quantity": "energy to take up the last ligand from its acid", "definition": "[the surface with 1 Br on its Cd atom and 1 F fewer] + HBr → [the surface with 2 Br on its Cd atom and 2 F fewer] + HF", "eV": {"r²SCAN+rVV10": -0.95, "HSE06-D3(BJ)": -1.15, "rev-vdW-DF2": -0.91, "RPBE": -0.65, "ωB97M-V": -0.94}, "agreement": "The 4 methods with dispersion agree on the sign, and span 0.24 eV, or 25% of r²SCAN+rVV10's value. RPBE, without dispersion, has the same sign as r²SCAN+rVV10."}, {"quantity": "energy for the atom to leave with its ligands", "definition": "[the surface with 2 Br on its Cd atom and 2 F fewer] → [the surface without its Cd atom and 2 F] + CdBr₂", "eV": {"r²SCAN+rVV10": 4.6, "HSE06-D3(BJ)": 4.21, "rev-vdW-DF2": 3.65, "RPBE": 1.8, "ωB97M-V": 4.44}, "agreement": "The 4 methods with dispersion agree on the sign, and span 0.95 eV, or 21% of r²SCAN+rVV10's value. RPBE, without dispersion, has the same sign as r²SCAN+rVV10."}, {"quantity": "energy for the atom to leave as its plain halide", "definition": "[the starting surface] → [the surface without its Cd atom and 2 F] + CdF₂", "eV": {"r²SCAN+rVV10": 4.79, "HSE06-D3(BJ)": 4.23, "rev-vdW-DF2": 3.79, "RPBE": 2.42, "ωB97M-V": 4.73}, "agreement": "The 4 methods with dispersion agree on the sign, and span 1.00 eV, or 21% of r²SCAN+rVV10's value. RPBE, without dispersion, has the same sign as r²SCAN+rVV10."}, {"quantity": "energy of the whole removal from this site", "definition": "[the starting surface] + 2 HBr → [the surface without its Cd atom and 2 F] + CdBr₂ + 2 HF", "eV": {"r²SCAN+rVV10": 2.63, "HSE06-D3(BJ)": 1.84, "rev-vdW-DF2": 1.76, "RPBE": 0.42, "ωB97M-V": 2.49}, "agreement": "The 4 methods with dispersion agree on the sign, and span 0.87 eV, or 33% of r²SCAN+rVV10's value. RPBE, without dispersion, has the same sign as r²SCAN+rVV10."}, {"quantity": "energy of the whole removal from the bulk crystal", "definition": "[one Cd atom's share of the bulk crystal] + 2 HBr → CdBr₂ + 2 HF", "eV": {"r²SCAN+rVV10": 1.15, "HSE06-D3(BJ)": 0.57, "rev-vdW-DF2": 0.51, "RPBE": -0.49, "ωB97M-V": 0.97}, "agreement": "The 4 methods with dispersion agree on the sign, and span 0.64 eV, or 56% of r²SCAN+rVV10's value. RPBE, without dispersion, has the opposite sign to r²SCAN+rVV10."}, {"quantity": "energy to take up the last ligand from another reagent", "definition": "[the surface with 1 Br on its Cd atom and 1 F fewer] + SiBr₄ → [the surface with 2 Br on its Cd atom and 2 F fewer] + SiFBr₃", "eV": {"r²SCAN+rVV10": -1.49, "HSE06-D3(BJ)": -1.55, "rev-vdW-DF2": -1.39, "RPBE": -1.11, "ωB97M-V": -1.48}, "agreement": "The 4 methods with dispersion agree on the sign, and span 0.16 eV, or 11% of r²SCAN+rVV10's value. RPBE, without dispersion, has the same sign as r²SCAN+rVV10."}, {"quantity": "energy of the whole removal from this site by that reagent", "definition": "[the starting surface] + 2 SiBr₄ → [the surface without its Cd atom and 2 F] + CdBr₂ + 2 SiFBr₃", "eV": {"r²SCAN+rVV10": 1.53, "HSE06-D3(BJ)": 1.03, "rev-vdW-DF2": 0.8, "RPBE": -0.5, "ωB97M-V": 1.42}, "agreement": "The 4 methods with dispersion agree on the sign, and span 0.73 eV, or 48% of r²SCAN+rVV10's value. RPBE, without dispersion, has the opposite sign to r²SCAN+rVV10."}], "states": {"about": "All of these are r²SCAN+rVV10's, unless a key names another method. An atom's number is its place in the cell, and a bonded neighbour is any atom within about 1.3 times the sum of the covalent radii. A slab's gap and edges are those of the whole thin slab at its k-points, surface states and underside included, so they aren't the material's own. Where a molecule has no bound empty level, its LUMO is a state of its box. The dipole is the whole cell's, and is positive where its positive end is on top. Numbers differ from state to state. Positions are those of the reacting atom, its ligands and their bonded neighbours, or of the atoms around a vacancy, with the vacuum along +z.", "each": [{"state": "the starting surface", "formula": "Cd₃₆F₇₂", "bonded_neighbours_Å": {"Cd30": "F82 2.32, F85 2.32, F83 2.33, F94 2.33, F49 2.33, F80 2.33, F92 2.33"}, "bonds_that_tie_it_to_the_surface_Å": {"Cd30": [2.32, 2.32, 2.33, 2.33, 2.33, 2.33, 2.33]}, "bader_charges_e": {"Cd30": 1.53}, "gap_eV": {"r²SCAN+rVV10": 3.99, "HSE06-D3(BJ)": 5.39}, "band_edges_from_the_vacuum_eV": {"r²SCAN+rVV10": {"highest_filled": -8.62, "lowest_empty": -4.63}, "HSE06-D3(BJ)": {"highest_filled": -9.58, "lowest_empty": -4.19}}, "dipole_e_Å": 0.01, "positions_Å": "Cd30 3.29 5.69 13.00; F49 1.09 5.69 12.21; F80 3.29 5.69 10.67; F82 4.38 3.79 12.22; F83 4.38 7.59 12.22; F85 2.19 7.59 13.78; F92 2.18 3.79 13.78; F94 5.47 5.69 13.78"}, {"state": "the surface with 1 Br on its Cd atom and 1 F fewer", "formula": "Cd₃₆BrF₇₁", "bonded_neighbours_Å": {"Cd30": "F49 2.28, F85 2.32, F92 2.32, F80 2.33, F82 2.35, F83 2.35, Br108 2.78"}, "bonds_that_tie_it_to_the_surface_Å": {"Cd30": [2.28, 2.32, 2.32, 2.33, 2.35, 2.35]}, "ligands'_bonds_to_metal_atoms_Å": ["Br: Br108–Cd30 2.78, Br108–Cd31 2.79, Br108–Cd35 2.78"], "rise_from_its_starting_place_Å": 0.02, "bader_charges_e": {"Cd30": 1.45, "Br108": -0.52}, "gap_eV": {"r²SCAN+rVV10": 3.37, "HSE06-D3(BJ)": 4.36}, "dipole_e_Å": -0.04}, {"state": "the surface with 2 Br on its Cd atom and 2 F fewer", "formula": "Cd₃₆Br₂F₇₀", "bonded_neighbours_Å": {"Cd30": "F83 2.30, F85 2.30, F49 2.30, F80 2.34, F82 2.35, Br108 2.81, Br107 2.81"}, "bonds_that_tie_it_to_the_surface_Å": {"Cd30": [2.3, 2.3, 2.3, 2.34, 2.35]}, "ligands'_bonds_to_metal_atoms_Å": ["Br: Br107–Cd30 2.81, Br107–Cd31 2.74, Br107–Cd35 2.77", "Br: Br108–Cd23 2.74, Br108–Cd30 2.81, Br108–Cd33 2.78"], "rise_from_its_starting_place_Å": 0.05, "bader_charges_e": {"Cd30": 1.39, "Br107": -0.52, "Br108": -0.52, "sum over the ligands": -1.04}, "gap_eV": {"r²SCAN+rVV10": 3.19, "HSE06-D3(BJ)": 4.12}, "band_edges_from_the_vacuum_eV": {"r²SCAN+rVV10": {"highest_filled": -7.92, "lowest_empty": -4.73}, "HSE06-D3(BJ)": {"highest_filled": -8.42, "lowest_empty": -4.31}}, "dipole_e_Å": -0.11, "positions_Å": "Cd23 -0.10 3.79 13.01; Cd30 3.24 5.76 13.04; Cd31 6.63 7.68 13.01; Cd33 3.33 1.83 13.02; Cd35 6.61 3.72 13.02; F49 1.09 5.66 12.24; F80 3.28 5.70 10.70; F82 4.35 3.83 12.28; F83 4.41 7.58 12.25; F85 2.15 7.65 13.77; Br107 5.57 5.73 14.63; Br108 2.11 3.74 14.63"}, {"state": "HBr", "formula": "HBr", "bonded_neighbours_Å": {"H1": "Br2 1.42"}, "bader_charges_e": {"H1": 0.13, "Br2": -0.13}}, {"state": "HF", "formula": "HF", "bonded_neighbours_Å": {"H1": "F2 0.92"}, "bader_charges_e": {"H1": 0.72, "F2": -0.72}}, {"state": "the surface without its Cd atom and 2 F", "formula": "Cd₃₅F₇₀", "other_starts_relaxed_by_dft_lie_higher_by_eV": [0.18, 0.27], "bonded_neighbours_Å": {"F79": "Cd29 2.22, Cd6 2.25, Cd28 2.25", "F82": "Cd30 2.22, Cd7 2.22, Cd29 2.38", "F48": "Cd24 2.19, Cd23 2.25, Cd6 2.33", "F81": "Cd34 2.19, Cd32 2.25, Cd28 2.33", "F90": "Cd32 2.18, Cd23 2.18", "Cd23": "F90 2.18, F48 2.25, F88 2.33, F73 2.34, F49 2.37, F78 2.39", "Cd32": "F90 2.18, F81 2.25, F93 2.33, F83 2.34, F80 2.37, F78 2.39", "Cd7": "F82 2.22, F44 2.24, F71 2.24, F86 2.27, F45 2.28, F91 2.31"}, "gap_eV": {"r²SCAN+rVV10": 3.49, "HSE06-D3(BJ)": 4.94}, "dipole_e_Å": 0.08, "positions_Å": "Cd7 3.45 9.62 12.95; Cd23 0.04 3.79 13.03; Cd32 3.27 1.93 13.03; F48 0.89 5.75 12.31; F79 3.29 5.69 10.60; F81 4.53 3.65 12.31; F82 4.47 7.74 12.34; F90 1.91 3.31 14.03"}, {"state": "CdBr₂", "formula": "CdBr₂", "bonded_neighbours_Å": {"Cd1": "Br3 2.39, Br2 2.39"}, "bader_charges_e": {"Cd1": 0.94, "Br2": -0.47, "Br3": -0.47}, "homo_lumo_gap_eV": {"r²SCAN+rVV10": 4.57, "HSE06-D3(BJ)": 5.33}, "positions_Å": "Cd1 8.01 8.50 8.00; Br2 9.25 10.54 8.09; Br3 6.76 6.46 7.92"}, {"state": "CdF₂", "formula": "CdF₂", "bonded_neighbours_Å": {"Cd1": "F3 1.92, F2 1.92"}, "bader_charges_e": {"Cd1": 1.34, "F3": -0.67}}, {"state": "SiBr₄", "formula": "SiBr₄", "bonded_neighbours_Å": {"Si1": "Br4 2.19, Br3 2.19, Br5 2.19, Br2 2.19"}, "bader_charges_e": {"Si1": 2.72, "Br5": -0.68}}, {"state": "SiFBr₃", "formula": "SiBr₃F", "bonded_neighbours_Å": {"Si1": "F2 1.58, Br3 2.18, Br4 2.18, Br5 2.18"}, "bader_charges_e": {"Si1": 2.94, "F2": -0.86, "Br5": -0.69}}]}, "run_times": ["r²SCAN+rVV10 relaxation in our DFT code, with the learned potential PET-MAD choosing the steps, 9 runs (105 to 108 atoms): 30 to 72 s each on 16 vCPUs (AMD EPYC, Intel Xeon).", "r²SCAN+rVV10 single point in our DFT code, with a search for lower electronic states, 9 runs (105 to 108 atoms): 50 to 135 s each on 16 vCPUs (AMD EPYC, Intel Xeon, Intel Xeon 6975P-C).", "search for low forms with the learned potential PET-MAD and D3(BJ), 7 runs (105 to 108 atoms): 1,132 to 3,679 s each on 16 vCPUs (AMD EPYC, Intel Xeon).", "search for low forms with the learned potential PET-MAD and D3(BJ) (108 atoms): 2,340 s on 32 vCPUs (AMD EPYC).", "rev-vdW-DF2 single point in our DFT code, with a search for lower electronic states, 5 runs (105 to 108 atoms): 38 to 89 s each on 16 vCPUs (AMD EPYC, Intel Xeon 6975P-C).", "RPBE single point in our DFT code, with a search for lower electronic states, 5 runs (105 to 108 atoms): 29 to 160 s each on 16 vCPUs (AMD EPYC, Intel Xeon).", "HSE06-D3(BJ) single point in our DFT code, with a search for lower electronic states, 3 runs (105 to 108 atoms): 15 to 16 s each on one H200.", "ωB97M-V single point in our DFT code, with a search for lower electronic states, 3 runs (105 to 108 atoms): 32 to 40 s each on one H200.", "HSE06-D3(BJ) single point in our DFT code, with a search for lower electronic states, 2 runs (108 atoms): 361 to 525 s each on 16 vCPUs (AMD EPYC, AMD EPYC 9755).", "ωB97M-V single point in our DFT code, with a search for lower electronic states, 2 runs (108 atoms): 1,056 to 2,058 s each on 16 vCPUs (AMD EPYC, AMD EPYC 9755).", "search for a molecule's low forms with the learned potential OrbMol-v2, 6 runs (2 to 5 atoms): 9 to 16 s each on 8 vCPUs (AMD EPYC, Intel Xeon).", "r²SCAN+rVV10 relaxation of a molecule in our DFT code, with the learned potential OrbMol-v2 choosing the steps, 6 runs (2 to 5 atoms): 12 to 35 s each on 16 vCPUs (AMD EPYC, Intel Xeon).", "r²SCAN+rVV10 single point of a molecule in our DFT code, with a search for lower electronic states, 6 runs (2 to 5 atoms): 32 to 51 s each on 8 vCPUs (AMD EPYC, AMD EPYC 9755).", "rev-vdW-DF2 single point of a molecule in our DFT code, with a search for lower electronic states, 6 runs (2 to 5 atoms): 18 to 40 s each on 8 vCPUs (AMD EPYC, AMD EPYC 9755).", "RPBE single point of a molecule in our DFT code, with a search for lower electronic states, 6 runs (2 to 5 atoms): 9 to 14 s each on 8 vCPUs (AMD EPYC, AMD EPYC 9755).", "HSE06-D3(BJ) single point of a molecule in our DFT code, with a search for lower electronic states, 3 runs (2 to 3 atoms): 19 to 26 s each on 8 vCPUs (AMD EPYC).", "ωB97M-V single point of a molecule in our DFT code, with a search for lower electronic states, 3 runs (2 to 3 atoms): 59 to 66 s each on 8 vCPUs (AMD EPYC).", "HSE06-D3(BJ) single point of a molecule in our DFT code, with a search for lower electronic states (3 atoms): 99 s on 16 vCPUs (Intel Xeon).", "ωB97M-V single point of a molecule in our DFT code, with a search for lower electronic states (3 atoms): 125 s on 16 vCPUs (Intel Xeon).", "HSE06-D3(BJ) single point of a molecule in our DFT code, with a search for lower electronic states, 2 runs (5 atoms): 11 s each on one H200.", "ωB97M-V single point of a molecule in our DFT code, with a search for lower electronic states (5 atoms): 17 s on one H100.", "ωB97M-V single point of a molecule in our DFT code, with a search for lower electronic states (5 atoms): 17 s on one H200.", "r²SCAN+rVV10 single point of the bulk crystal in our DFT code, with a search for lower electronic states (3 atoms): 3 s on 16 vCPUs (AMD EPYC).", "rev-vdW-DF2 single point of the bulk crystal in our DFT code, with a search for lower electronic states (3 atoms): 5 s on 16 vCPUs (AMD EPYC).", "RPBE single point of the bulk crystal in our DFT code, with a search for lower electronic states (3 atoms): 4 s on 16 vCPUs (AMD EPYC).", "HSE06-D3(BJ) single point of the bulk crystal in our DFT code, with a search for lower electronic states (3 atoms): 40 s on 16 vCPUs (AMD EPYC).", "ωB97M-V single point of the bulk crystal in our DFT code, with a search for lower electronic states (3 atoms): 17 s on one H200."]}